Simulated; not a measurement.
{"formula": "ErSeI", "space_group": "Pmmn", "property": "large polarons", "method": {"name": "r²SCAN+rVV10, by Fröhlich's model and Feynman's solution of it, from the band masses, the Born charges and the vibrations at Γ, with the response to a field in r²SCAN", "program": "our DFT code", "known_error": "In our tests on six simple semiconductors and halides, the electrons' coupling lay within 20% of the value that follows from measurements in five (listed by Devreese, arXiv:cond-mat/0004497) and was half of it in CuCl (whose measured phonon we took from memory), and holes, edges of d or f bands and compounds of Pb, Bi or Po weren't tested; none of those tests used our PAW files with 4f in the core."}, "notes": ["Spin–orbit coupling is left out. Where an edge is made of the levels of Se or I, other than s levels, it can change that carrier's mass severalfold, and the other values change with the mass.", "With 4f held in the core, the band edges are those of the other electrons, and the real crystal may have a 4f level between them.", "Masses are in electron masses, at the polar phonons' energy from each band edge, and α is the Fröhlich coupling. The model leaves out short-range forces, which can trap a carrier whatever its α.", "Here k is in the reciprocal vectors of the cell that is given.", "The remaining notes are on the crystal's structure and ground state.", "Er is calculated as trivalent, with its 4f electrons held in the core, so their moment and levels are left out. Its PAW file is pslibrary's, regenerated with an added f projector that was set by agreement with VASP.", "The gap in r²SCAN+rVV10 is usually too narrow, but the 4f levels that are left out, above all Pr's and Tb's, can really lie inside a wide gap, and make the real one narrower still.", "With spin–orbit coupling a gap in r²SCAN+rVV10 is usually too narrow, so it needn't be nearer the real one than the gap without.", "The ground state's values with spin–orbit coupling are our DFT code's without it, plus the changes that VASP finds in r²SCAN, since our DFT code can't add it with our PAW files that hold 4f electrons in the core."], "caution": "Some of these results are doubtful; see the notes after them.", "structure": {"origin_choice": 2, "cell": {"a": 4.162, "b": 5.569, "c": 8.831}, "sites": [["Er", "2a", 0.25, 0.25, 0.1246], ["Se", "2b", 0.25, 0.75, 0.0919], ["I", "2b", 0.25, 0.75, 0.6314]], "relaxed_in": "r²SCAN+rVV10", "starting_structure": "a calculated one from the Materials Project"}, "values": {"electron_frohlich_coupling": 2.0, "electron_polaron_binding_meV": 43, "electron_polaron_mass_m_e": 0.9, "hole_frohlich_coupling": null, "hole_polaron_binding_meV": null, "hole_polaron_mass_m_e": null, "mean_longitudinal_polar_phonon_meV": 21}, "ground_state": {"method": "r²SCAN+rVV10", "program": "our DFT code", "energy_above_hull_meV_per_atom": 0, "magnetic_order_without_4f_moments": "none"}, "notes_on_the_results": {"notes": ["ε∞ is 5.05 and ε₀ is 10.1, and 1/ε∞ − 1/ε₀, as a mean over directions, is 0.0952. The longitudinal polar modes that screen most lie between 12 and 27 meV.", "Electrons, at Γ: the conductivity mass is 0.57, and α uses ⟨√m⟩² = 0.65. Summed over the polar modes, α is 2.00, and with a mean phonon of 21 meV the length √(ħ/2mω) is 16.8 Å. The polaron is bound by 42.9 meV, and its mass is 0.90. With the band's anisotropy, the coupling is taken to add to the polaron's mass as α = 2.36 would in a round band. By direction and band, the masses run from about 0.29 to 1.4 or more, so one mass stands for them only roughly. Another valley at a point near k = (0.46, 0, 0), 0.06 eV further from the gap, is left out.", "Holes, at Γ: the conductivity mass is 0.48, and α uses ⟨√m⟩² = 0.57. Summed over the polar modes, α is 1.84, and with a mean phonon of 21 meV the length √(ħ/2mω) is 17.9 Å. The polaron is bound by 39.3 meV, and its mass is 0.75. With the band's anisotropy, the coupling is taken to add to the polaron's mass as α = 2.34 would in a round band. By direction and band, the masses run from about 0.23 to 1.5 or more, so one mass stands for them only roughly. None of these numbers for the holes counts as a value, since in r²SCAN+rVV10 another valley at a point near k = (0, 0.34, 0.5), or a flat stretch of the band, lies within 0.05 eV of their edge, and the model leaves that out.", "The remaining notes are on the crystal's structure and ground state.", "The ground state's band edges weren't searched for again with spin–orbit coupling, so its gap with that may be too wide."]}, "run_times": {"this_property": ["Our DFT code, r²SCAN+rVV10 finite-difference Γ-point phonons with their ground state (6 atoms, 105 k-points): 2.3 min on 16 vCPUs (Intel Xeon).", "Our DFT code, r²SCAN DFPT permittivity and Born charges with their ground state (6 atoms, 105 k-points, 192-point k-mesh for the field's response in a reduced basis, 720-point k-mesh for the sum of the electric susceptibility): 85 s on 16 vCPUs (AMD EPYC).", "Our DFT code, r²SCAN+rVV10 single point with band energies, 6 runs (6 atoms, 48 k-points): from 15 s (bands at 7 k-points) to 28 s (bands at 56 k-points) on 4 vCPUs (Intel Xeon), summing to 1.9 min.", "Together these used 67 vCPU-minutes."]}}